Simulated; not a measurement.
{"formula": "CsZnRuF6", "space_group": "Imma", "property": "refractive index and optical absorption", "method": {"name": "r²SCAN by independent particles, moved to HSE06's gap, without excitons, local fields, phonons or spin–orbit coupling", "program": "dft", "known_error": "We have no test on magnets, and in our tests on 54 other crystals with direct gaps over 1.2 eV, it missed the refractive index measured below the gap by 3% on average."}, "notes": ["The onsets share the error of HSE06's gap. In our one test on a magnet of a 4d or 5d metal HSE06's gap was about 2 eV wider than the measured one, and in 44 magnetic insulators of 3d metals it missed by 0.7 eV on average.", "Coordinates of k are in the reciprocal axes of the conventional cell.", "The remaining notes are on the crystal's structure and ground state.", "r²SCAN can choose the wrong magnetic order, or give one to a crystal that really has none."], "caution": "Some of these results are doubtful; see the notes after them.", "values": {"refractive_index_at_long_wavelengths": 1.58, "electronic_permittivity": 2.51, "refractive_index_at_589_nm": 1.61, "refractive_index_at_589_nm_by_polarisation": {"along a": 1.59, "along b": 1.64, "along c": 1.59}, "birefringence_at_long_wavelengths": 0.035, "birefringence_at_589_nm": 0.054, "abbe_number": null, "onset_of_direct_absorption_at_1_per_μm_eV": 2.99, "onset_above_band_gap_eV": 0.31, "onset_of_direct_absorption_at_10_per_μm_eV": 4.23, "direct_absorption_at_589_nm_per_μm": 0, "efficiency_of_an_ideal_solar_cell_0.5_μm_thick_by_direct_absorption_percent": 1.5}, "structure": {"cell": {"a": 7.323, "b": 7.46, "c": 10.57}, "sites": [["Cs", "4e", 0, 0.25, 0.6161], ["Zn", "4c", 0.25, 0.25, 0.25], ["Ru", "4a", 0, 0, 0], ["F", "4e", 0, 0.25, 0.3166], ["F", "4e", 0, 0.25, 0.9215], ["F", "16j", 0.1957, 0.0493, 0.1238]], "relaxed_in": "r²SCAN", "starting_structure": "a calculated one from the Alexandria database"}, "ground_state": {"method": "r²SCAN", "program": "dft", "energy_above_hull_meV_per_atom": 25, "magnetic_order": "antiferromagnetic"}, "notes_on_the_results": {"notes": ["Every transition is moved up by 1.87 eV, which makes the least direct gap 2.69 eV, as in HSE06. That is also its band gap, to within 0.02 eV.", "The transition across r²SCAN's least direct gap, at the zone-boundary point k = (0, 0, 1), is forbidden or nearly so: its Kane energy 2|p|²/m is under 0.01 eV. No transition at that point up to 3.0 eV higher has a mean Kane energy of 1 eV.", "Direct absorption that is under 1 per μm, but can still matter in a thick piece, begins at the least direct gap of 2.69 eV.", "Some polarisation reaches 1 per μm at 2.94 eV, but from 3.44 to 4.12 eV none does, and only at 5.94 eV do they all. By axis, it is first reached at 5.94 eV along a, 2.94 eV along b and 5.60 eV along c. In between, the strongest absorption falls back to 0.00 per μm, at 3.61 eV.", "Up to 10 eV, the mean ε₂, smoothed by 0.1 eV, has 5 peaks, of which the lowest in energy and the most prominent are 1.1 at 4.3 eV, 1.2 at 7.3 eV, 1.0 at 8.0 eV and 2.3 at 9.2 eV.", "The mean index rises by 0.0182 from 656 to 486 nm, for an Abbe number of 33.3, which doesn't count, since the crystal absorbs at or near those wavelengths.", "Sunlight (AM1.5G) offers 4.1 mA/cm² above the band gap of 2.68 eV, of which a film 500 nm thick on a mirror, with no reflection at its front, absorbs 0.7. With only the radiative loss of a perfect absorber with that gap, a film's efficiency would be 1.5%. That is as uncertain as the absorption near the edge.", "The shift exceeds the gap that it corrects, so the strength of the absorption near the edge is uncertain. Where that absorption is strong, the index is uncertain too, even at long wavelengths. In a magnet one shift for all transitions is crude, and those within an ion's own shell, which colour many such crystals, are missing.", "A weaker band lies below the main absorption, and the onset at 1 per μm may be either's.", "The remaining notes are on the crystal's structure and ground state.", "Without a U, the gap in r²SCAN of a compound with moments on an open d shell can be several times too narrow.", "The ground state leaves out spin–orbit coupling, which is strong on Ru, and can change or remove the moments, and with them the order and any gap."]}, "run_times": {"this_property": ["HSE06 single point with band energies (18 atoms, 3×3×3 k-mesh, bands at 4 k-points, spin-polarised): 73 s on 16 vCPUs (Intel Xeon).", "r²SCAN single point with independent-particle optics (18 atoms, 5×5×5 k-mesh, 149 bands, k·p interpolation between the k-points, spin-polarised): 69 s on 16 vCPUs (Intel Xeon).", "r²SCAN single point with independent-particle optics (18 atoms, 5×5×5 k-mesh, 1 k-point for the optics, 35 empty bands, spin-polarised): 46 s on 16 vCPUs (Intel Xeon).", "Together these used 50 vCPU-minutes."]}}